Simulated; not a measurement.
{"formula": "BaB2S4", "space_group": "R-3", "property": "Bader charges", "method": {"name": "r²SCAN+rVV10, with Bader's analysis of the density", "program": "our DFT code", "known_error": "In our tests on over 100 crystals, our DFT code's and VASP's mean charges of an element differed by 0.01 e in the median, and by about 0.3 e at most, in perchlorates, where our DFT code's match a calculation with all the electrons."}, "notes": ["A Bader charge is not an oxidation state: in a salt it's usually smaller, and in an alloy it also counts how the atoms share the space.", "Our own script averages the atoms' charges, and gives any maximum of the density on a bond between two like atoms of a non-metal or metalloid to those atoms.", "The remaining notes are on the crystal's structure and ground state.", "The gap in r²SCAN+rVV10 is typically 20 to 30% too narrow, by our tests."], "caution": "The crystal's structure or ground state is in some doubt; see the notes after the results.", "values": {"mean_charges_e": {"Ba": 1.56, "B": 1.78, "S": -1.28}, "mean_basin_volumes_Å3": {"Ba": 28.1, "B": 4.5, "S": 32.2}}, "structure": {"cell": {"a": 8.825, "c": 22.445}, "sites": [["Ba", "3a", 0, 0, 0], ["Ba", "6c", 0, 0, 0.1998], ["B", "18f", 0.0328, 0.2133, 0.5806], ["S", "18f", 0.0347, 0.2274, 0.415], ["S", "18f", 0.0357, 0.2775, 0.9052]], "relaxed_in": "r²SCAN+rVV10", "starting_structure": "a guess, made by putting other elements into another crystal's structure, and relaxing or resizing it with learned potentials"}, "ground_state": {"method": "r²SCAN+rVV10", "program": "our DFT code", "energy_above_hull_meV_per_atom": 34, "magnetic_order": "none"}, "notes_on_the_results": {"notes": ["The remaining notes are on the crystal's structure and ground state.", "The crystal lies 34 meV per atom above another structure of this formula, a measured one (COD 1510637) in space group Cc."]}, "run_times": {"this_property": ["Our DFT code, r²SCAN+rVV10 single point with Bader charges (21 atoms, 98 k-points): 15 s on 16 vCPUs (AMD EPYC)."]}}